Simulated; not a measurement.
{"formula": "NbGe2", "space_group": "P6_222", "property": "phonon spectrum", "method": {"name": "harmonic phonons by finite displacements in r²SCAN", "program": "The DFT code for the forces and phonopy 4.13 for the dynamical matrices, with our own scripts for the force constants, their interpolation and the sums", "known_error": "In our tests on crystals that r²SCAN makes metals without moments, the entropy at 298 K was typically 2% from the measured one and at worst 13% too low (13 crystals), the highest optical frequency at Γ, without any longitudinal shift, typically 4% and at worst 14% (14), and the zone's boundary wasn't tested. Those tests had phonopy's usual interpolation, and not this one, which hasn't been tested against measurement. It's least sure for the softest sound waves, which it can make too stiff or too soft, and so for the displacements, above all in layers, chains or molecules."}, "notes": ["The force constants are from frozen waves at 4 distinct wavevectors, on a superlattice that is at least 9 Å across.", "The electrons are smeared by 0.15 eV, which weakens any anomaly that comes from the Fermi surface.", "On a superlattice under 10 Å across the displacements may be off by 5% or more, since it has few of the long waves on which they rest.", "The sums over the modes are given whether or not the crystal survives to each temperature, and leave out anharmonicity, thermal expansion and the electrons' part.", "The k-points can move a metal's low modes far: in our tests a denser mesh raised one by half in one metal, and made a large imaginary one real in another.", "An instability that the Fermi surface causes between the calculated wavevectors could be missed, as could a weak one to a uniform strain.", "The Debye temperature is that of a Debye spectrum with the same mean frequency, and can lie far from the usual one, which rests on the sound waves."], "values": {"has_imaginary_modes": false, "highest_frequency_cm-1": 273, "optical_frequencies_at_gamma_cm-1": [104, 132, 132, 137, 137, 144, 146, 146, 156, 169, 188, 193, 193, 199, 199, 205, 217, 217, 230, 230, 250, 252, 252, 260], "frequencies_at_zone_boundary_cm-1": {"A": [71, 77, 77, 95, 119, 142, 148, 150, 150, 153, 153, 174, 174, 179, 179, 184, 193, 193, 197, 197, 221, 223, 223, 241, 248, 248, 273], "M": [101, 106, 116, 121, 130, 132, 150, 151, 157, 161, 166, 169, 172, 177, 180, 184, 189, 195, 200, 203, 214, 232, 233, 243, 246, 257, 259], "L": [112, 119, 124, 130, 136, 138, 138, 138, 140, 151, 157, 165, 176, 177, 184, 187, 189, 209, 209, 210, 212, 232, 240, 240, 241, 259, 262]}, "dispersion_cm-1": {"(ζ, 0, 0)": {"ζ = 0": [0, 0, 0, 104, 132, 132, 137, 137, 144, 146, 146, 156, 169, 188, 193, 193, 199, 199, 205, 217, 217, 230, 230, 250, 252, 252, 260], "ζ = 1/4*": [68, 74, 109, 120, 129, 132, 140, 143, 147, 152, 154, 159, 175, 178, 190, 191, 196, 196, 198, 206, 213, 232, 238, 240, 249, 256, 260], "ζ = 1/2": [101, 106, 116, 121, 130, 132, 150, 151, 157, 161, 166, 169, 172, 177, 180, 184, 189, 195, 200, 203, 214, 232, 233, 243, 246, 257, 259]}, "(ζ, ζ, 0)": {"ζ = 0": [0, 0, 0, 104, 132, 132, 137, 137, 144, 146, 146, 156, 169, 188, 193, 193, 199, 199, 205, 217, 217, 230, 230, 250, 252, 252, 260], "ζ = 1/3*": [103, 119, 119, 124, 133, 133, 133, 150, 150, 168, 168, 172, 175, 175, 182, 188, 188, 200, 200, 205, 209, 235, 236, 240, 240, 258, 258], "ζ = 1/2": [101, 106, 116, 121, 130, 132, 150, 151, 157, 161, 166, 169, 172, 177, 180, 184, 189, 195, 200, 203, 214, 232, 233, 243, 246, 257, 259]}, "(0, 0, ζ)": {"ζ = 0": [0, 0, 0, 104, 132, 132, 137, 137, 144, 146, 146, 156, 169, 188, 193, 193, 199, 199, 205, 217, 217, 230, 230, 250, 252, 252, 260], "ζ = 1/4*": [45, 45, 83, 97, 112, 127, 131, 145, 156, 158, 159, 166, 171, 171, 189, 190, 190, 200, 201, 219, 220, 222, 232, 238, 241, 258, 268], "ζ = 1/2": [71, 77, 77, 95, 119, 142, 148, 150, 150, 153, 153, 174, 174, 179, 179, 184, 193, 193, 197, 197, 221, 223, 223, 241, 248, 248, 273]}}, "density_of_states": {"bin_width_cm-1": 20, "percent_of_modes": [0, 0, 0, 1, 2, 6, 14, 14, 14, 14, 11, 8, 12, 2]}, "mean_frequency_cm-1": 178, "mean_frequency_by_element_cm-1": {"Nb": 187, "Ge": 174}, "debye_temperature_of_the_mean_frequency_K": 342, "widest_gap_cm-1": 0, "zero_point_energy_meV_per_atom": 33.1, "vibrational_free_energy_meV_per_atom": {"50 K": 33, "100 K": 30, "200 K": 14, "298 K": -12, "600 K": -137, "1000 K": -362}, "vibrational_entropy_J_per_K_mol_atoms": {"50 K": 1.7, "100 K": 8.5, "200 K": 21.5, "298 K": 30.5, "600 K": 47.4, "1000 K": 60.0}, "isochoric_heat_capacity_J_per_K_mol_atoms": {"50 K": 5.1, "100 K": 14.9, "200 K": 21.6, "298 K": 23.4, "600 K": 24.5, "1000 K": 24.8}, "isochoric_specific_heat_at_298_K_J_per_g_K": 0.294, "mean_on_site_force_constant_N_per_m": {"Nb": 203, "Ge": 139}, "rms_displacement_along_one_axis_at_298_K_Å": {"Nb": 0.056, "Ge": 0.068}, "rms_displacement_along_one_axis_at_0_K_Å": {"Nb": 0.032, "Ge": 0.038}, "rms_displacement_by_axis_at_298_K_Å": {"Nb": {"c": 0.055, "perpendicular to c": 0.056}, "Ge": {"c": 0.063, "perpendicular to c": 0.07}}}, "structure": {"cell": {"a": 4.981, "c": 6.773}, "sites": [["Nb", "3c", 0.5, 0, 0], ["Ge", "6i", 0.1633, 0.3266, 0]], "relaxed_in": "r²SCAN", "starting_structure": "a calculated one from the Materials Project"}, "ground_state": {"method": "r²SCAN", "program": "dft", "energy_above_hull_meV_per_atom": 0, "magnetic_order": "none"}, "notes_on_the_results": {"notes": ["For the interpolation, each force constant is shared among its pair's periodic images, with weights that fall as the seventh power of their distance, and the shares are then adjusted to meet Born and Huang's conditions of rotational invariance and zero stress. That leaves the modes at the superlattice's own wavevectors as they were calculated.", "The zone's boundary is listed only where a wave doubles the cell. The softest mode there has 75% of its kinetic energy on Ge and 25% on Nb, and moves the atoms mostly perpendicular to c. Ge moves furthest.", "The spectrum has no gap wider than 6 cm⁻¹.", "The dispersion's lines are in the reciprocal axes of the conventional cell, and run from Γ up to the wave that doubles the primitive cell. A point with * is interpolated, which is least sure for the lowest branches, and can make a real mode imaginary, or an imaginary one real. On a superlattice under 10 Å across, a low mode with * can be off by half or more, as one was in our test of HfVGe."]}, "run_times": {"this_property": ["r²SCAN single point (9 atoms, 800 k-points): 11 s on 4 vCPUs (AMD EPYC).", "r²SCAN single point, 25 runs: from 19 s (9 atoms, 800 k-points) to 2.2 min (18 atoms, 400 k-points) on 16 vCPUs, summing to 27 min.", "phonopy, phonon spectrum and thermal properties from given force constants (9 atoms): 1 s on 4 vCPUs (AMD EPYC).", "phonopy, phonon spectrum and thermal properties from given force constants (9 atoms): 2 s on 1 vCPU (Intel Xeon).", "phonopy, phonon density of states from given force constants (9 atoms): 1 s on 1 vCPU (Intel Xeon).", "phonopy, phonon dispersion from given force constants (9 atoms): 1 s on 1 vCPU (Intel Xeon).", "Together these used 7.2 vCPU-hours."]}}